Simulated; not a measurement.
{"formula": "BaSnSi3O9", "space_group": "P-6c2", "property": "effective masses", "method": {"name": "r²SCAN without spin–orbit coupling or phonons, as the bare bands' conductivity masses, averaged over each edge's carriers at 300 K", "program": "The DFT code and BoltzTraP2 26.3.1"}, "notes": ["A carrier's mass is the harmonic mean over directions.", "The distance to the next band is the least at one k-point, among the states within 0.1 eV of the edge.", "The remaining notes are on the crystal's structure and ground state.", "The gap in r²SCAN is typically 20 to 30% too narrow, by our tests."], "caution": "Some of these results are doubtful; see the notes after them.", "values": {"electron_mass_mₑ": 0.52, "electron_masses_by_direction_mₑ": {"in the ab plane": 0.58, "along c": 0.44}, "electron_density_of_states_mass_mₑ": 0.52, "effective_density_of_conduction_states_at_300_K_per_cm3": 9.4e+18, "conduction_bottom_at": "Γ", "distance_to_the_next_conduction_band_eV": 1.45, "hole_mass_mₑ": 3.4, "hole_masses_by_direction_mₑ": {"in the ab plane": 6.8, "along c": 1.7}, "hole_density_of_states_mass_mₑ": 7.6, "effective_density_of_valence_states_at_300_K_per_cm3": 5.3e+20, "valence_top_at": "M", "distance_to_the_next_valence_band_eV": 0.12}, "structure": {"cell": {"a": 6.753, "c": 9.888}, "sites": [["Ba", "2a", 0, 0, 0], ["Sn", "2c", "1/3", "2/3", 0], ["Si", "6k", 0.4479, 0.0503, 0.25], ["O", "6k", 0.4174, 0.2774, 0.25], ["O", "12l", 0.0873, 0.41, 0.1144]], "relaxed_in": "r²SCAN", "starting_structure": "a measured one from the Crystallography Open Database"}, "ground_state": {"method": "r²SCAN", "program": "dft", "energy_above_hull_meV_per_atom": 0, "magnetic_order": "none"}, "notes_on_the_results": {"on_the_method": {"known_error": "We have no test on bands as narrow as its holes', whose masses depend strongly on the functional, and whose real carriers often hop as small polarons, while in our tests the electrons' masses of 12 semiconductors were 8% off HSE06's."}}, "run_times": {"this_property": ["r²SCAN single point with band energies, 5 runs (28 atoms, 48 k-points): from 12 s (bands at 21 k-points) to 2.6 min (bands at 130 k-points) on 16 vCPUs, summing to 5.6 min.", "BoltzTraP2, band interpolation and Boltzmann transport (28 atoms, 7 bands, 211 irreducible k-points): 4 s on 4 vCPUs (AMD EPYC).", "Together these used 89 vCPU-minutes."]}}